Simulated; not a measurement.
{"material": "amorphous SiO₂/largely crystalline HfO₂ with an oxide layer of 50% Ca and 50% Po", "family": "dipole layers between amorphous silica and largely crystalline hafnia", "design": {"dopant": "Ca", "codopant": "Po", "share": 50}, "added_cations_1e14_per_cm2": {"Ca": 3.63, "Po": 3.63}, "method": "Learned potentials made this structure. NEP89 quenched the two films, and PET-MAD relaxed them, and then, with every mass set to 25 u, melted the middle of the stack at 5000 K, held it at 3200 K for 4.5 ps, cooled it to 1400 K in 9 ps and then to 100 K, and relaxed it. r²SCAN at 500 eV (PAW, Γ point, dipole correction) then relaxed it for up to 12 steps, towards 0.12 eV/Å. Atoms tagged 0 stayed where the potentials put them, and those tagged 2 moved as one body. The undoped stacks' and crystalline oxides' values were calculated beforehand in the DFT code, with the same PAW files. A threshold shift is the vacuum step of a blank, which is the same stack with a layer of HfO₂, less this stack's.", "check_against_measurements": "This method missed its check: for six elements, differences between mean shifts were 0.32 V off, where 0.25 was allowed and predicting no change gives 0.44. That supports a large change's direction, and not its size. The other quantities are unchecked. No measured shift was compared for Ca. No measured shift was compared for Po.", "limits": "There is no silicon channel, gate metal or fixed charge, and the layer was put at the interface by hand. The potentials have no explicit long-range electrostatics. PET-MAD's energies favour large dipoles more than r²SCAN's do, so it probably exaggerates differences between layers. The slab's free faces can set its gap. The melt's height is fixed by an assumed volume for each oxide, which the added thickness mostly repeats.", "note": "This is one small glass. Its step scatters from glass to glass by 0.6 to 1.2 V, depending on the layer, so only the mean of many is a prediction. A state's shares are as the DFT code divides it among the atoms, and another division would give other shares.", "zero_of_the_shifts": "The blank only adds HfO₂ to HfO₂, which should shift nothing, yet its vacuum step lies 0.26 ± 0.05 V from that of the stack with no layer, for an unknown cause. So the zero of these shifts is unsure by about that much, and those from the blank were mostly more negative than the measured ones.", "threshold_shift_of_all_cells_V": {"mean": -0.968, "standard_error": 0.074, "cells": 127, "mean_from_the_stack_with_no_layer": -0.707}, "r2SCAN": {"vacuum_step_hafnia_less_silica_eV": 0.633, "slab_gap_eV": 2.115, "highest_filled_state_shares": {"O": 0.93, "Si": 0.0, "Hf": 0.07, "Ca": 0.0, "Po": 0.0}, "lowest_empty_state_shares": {"O": 0.48, "Si": 0.02, "Hf": 0.02, "Ca": 0.01, "Po": 0.47}, "threshold_shift_V": -1.087, "largest_force_left_eV_per_angstrom": 0.081, "dopants": {"Ca": {"effective_coordination_number": 4.9, "oxygen_bond_angstrom": 2.376, "share_of_its_oxygens_on_Si": 0.61, "share_of_its_oxygens_on_Hf": 0.44}, "Po": {"effective_coordination_number": 3.64, "oxygen_bond_angstrom": 2.096, "share_of_its_oxygens_on_Si": 0.64, "share_of_its_oxygens_on_Hf": 0.21}}, "Si_O_Si_bridges": 39, "oxygens_on_one_Si": 19, "O_O_bonds": 0}, "structure_from_the_learned_potentials": {"cell_angstrom": [10.5, 10.5, 29.0], "elements": "O O Si Si Si O O O Si O O Si O O Si O Si O Si Si O O O O O Si O Si O O O O Si O Si Si O O Si O O O O Si O O O O O O Si O O Si O O O O O O Si O Si O Si Si O O O Si Si O O O O O O O Hf O O Hf O Hf O Hf Hf O Hf O Hf Hf O O Hf O O O Hf O O O O O O Hf O O Hf O O Hf O O Hf O Hf O Hf O Hf Hf Hf O Hf O Hf O O O Hf O O O O O O O O O Hf O O Hf Ca O O Ca O O Po O Ca O O O O O Po O Po Po Ca O", "tags": "11100011100110011011101000011110000000100010011110101111001111101011100022111121112122111221121122212221122111211111211112212211121212112211111211111111111111111111", "positions_angstrom": [[8.836, 0.184, 13.38], [7.927, 8.696, 10.145], [1.011, 6.708, 11.046], [5.177, 0.056, 6.764], [10.236, 8.836, 7.15], [8.065, 0.122, 8.463], [3.465, 6.875, 14.161], [4.857, 0.834, 10.622], [9.304, 10.202, 14.882], [1.141, 4.42, 7.543], [4.697, 5.555, 5.583], [2.612, 5.571, 13.609], [1.274, 2.14, 13.748], [2.021, 5.082, 5.178], [1.091, 3.98, 5.977], [1.681, 8.135, 11.047], [4.01, 10.07, 15.648], [6.965, 6.523, 6.726], [8.914, 9.745, 9.547], [4.924, 5.002, 9.417], [1.096, 6.091, 9.516], [5.476, 10.496, 8.327], [8.177, 3.178, 9.552], [4.266, 1.364, 6.364], [8.49, 2.088, 6.734], [3.159, 6.142, 5.709], [2.283, 10.496, 5.393], [4.855, 9.935, 9.758], [1.69, 5.852, 12.249], [9.338, 0.137, 10.796], [5.467, 6.403, 9.962], [9.384, 10.019, 6.354], [2.674, 8.983, 5.907], [4.204, 9.258, 6.484], [2.622, 1.268, 6.377], [8.585, 3.684, 6.39], [8.774, 4.814, 7.571], [2.877, 6.382, 7.296], [1.42, 1.46, 9.324], [6.706, 0.15, 6.157], [2.934, 7.616, 5.025], [1.292, 8.655, 6.738], [1.323, 0.158, 10.268], [8.154, 0.487, 6.885], [1.854, 2.555, 5.798], [7.829, 6.61, 9.1], [3.314, 4.897, 9.26], [5.63, 8.734, 10.552], [5.376, 3.773, 10.468], [9.471, 7.399, 6.957], [8.742, 0.994, 11.987], [7.084, 4.106, 5.799], [7.252, 6.884, 11.735], [1.576, 1.174, 14.996], [8.645, 5.771, 16.46], [2.81, 0.158, 14.723], [10.009, 3.853, 5.544], [5.543, 4.683, 7.947], [3.129, 10.02, 12.056], [9.935, 6.88, 11.337], [8.68, 6.171, 12.062], [7.222, 1.502, 11.654], [2.355, 9.55, 10.744], [2.164, 1.002, 7.937], [6.819, 7.446, 10.201], [2.068, 5.464, 8.359], [1.565, 4.977, 14.737], [5.232, 9.753, 14.648], [1.929, 2.634, 10.306], [8.352, 6.4, 7.589], [6.032, 5.204, 6.473], [10.206, 9.215, 8.73], [9.392, 3.34, 22.33], [1.886, 10.201, 21.712], [10.08, 1.815, 20.636], [0.264, 4.759, 18.085], [3.714, 4.481, 13.079], [6.401, 7.714, 16.395], [3.329, 8.601, 22.16], [8.908, 8.665, 15.215], [6.891, 5.87, 18.986], [0.786, 3.432, 19.803], [9.971, 8.684, 23.975], [6.45, 2.529, 19.166], [1.917, 1.606, 23.637], [3.098, 1.564, 21.974], [4.57, 6.825, 16.025], [4.55, 5.899, 20.671], [7.803, 6.915, 15.23], [4.146, 3.383, 22.126], [8.704, 1.422, 22.126], [0.608, 0.248, 19.742], [3.754, 8.699, 20.117], [6.828, 4.757, 22.871], [5.88, 10.385, 21.013], [8.426, 0.594, 15.897], [9.783, 7.034, 22.089], [7.23, 7.748, 23.902], [5.954, 6.621, 22.95], [9.806, 5.0, 20.344], [9.897, 10.176, 21.835], [1.522, 3.556, 21.837], [1.998, 8.652, 23.79], [7.028, 1.722, 20.92], [0.325, 0.136, 15.248], [0.644, 6.927, 23.55], [1.74, 6.816, 21.852], [2.228, 1.76, 20.114], [1.415, 4.024, 16.561], [2.433, 3.533, 18.284], [1.91, 5.032, 23.86], [3.352, 1.673, 18.249], [2.138, 5.092, 20.156], [6.0, 5.764, 14.763], [9.098, 1.735, 17.499], [1.042, 8.699, 19.668], [8.737, 5.244, 22.091], [3.491, 5.247, 16.648], [3.656, 5.196, 18.762], [4.859, 3.509, 18.536], [0.631, 6.734, 19.835], [3.041, 5.177, 22.151], [0.529, 3.389, 23.531], [9.426, 7.223, 18.865], [8.4, 8.544, 22.497], [9.913, 1.424, 23.818], [2.801, 8.562, 18.435], [7.752, 3.211, 14.266], [4.821, 1.095, 19.674], [7.397, 10.338, 22.494], [5.813, 7.308, 19.855], [9.933, 5.215, 23.871], [2.116, 2.105, 16.25], [5.414, 8.392, 21.713], [7.402, 6.933, 21.416], [4.536, 7.058, 18.191], [3.959, 6.768, 23.212], [4.325, 0.025, 22.398], [10.058, 3.11, 15.942], [9.487, 0.007, 18.523], [8.716, 5.389, 18.39], [4.448, 0.697, 16.748], [8.7, 4.587, 11.76], [0.705, 10.274, 23.424], [4.575, 8.6, 12.814], [5.14, 2.466, 13.873], [3.537, 8.674, 16.406], [6.336, 1.28, 15.386], [7.025, 1.326, 17.777], [10.411, 1.937, 8.905], [5.866, 4.195, 13.266], [0.394, 2.054, 18.326], [8.089, 8.976, 17.827], [9.755, 2.299, 12.009], [8.858, 6.139, 13.671], [8.275, 3.346, 18.579], [2.201, 10.498, 18.259], [6.679, 9.163, 19.601], [9.704, 3.679, 13.911], [3.384, 9.342, 9.486], [6.45, 2.097, 9.809], [10.025, 3.529, 10.2], [3.146, 1.928, 12.259], [1.992, 6.754, 18.338]]}, "structure_after_r2SCAN": {"cell_angstrom": [10.5, 10.5, 29.0], "elements": "O O Si Si Si O O O Si O O Si O O Si O Si O Si Si O O O O O Si O Si O O O O Si O Si Si O O Si O O O O Si O O O O O O Si O O Si O O O O O O Si O Si O Si Si O O O Si Si O O O O O O O Hf O O Hf O Hf O Hf Hf O Hf O Hf Hf O O Hf O O O Hf O O O O O O Hf O O Hf O O Hf O O Hf O Hf O Hf O Hf Hf Hf O Hf O Hf O O O Hf O O O O O O O O O Hf O O Hf Ca O O Ca O O Po O Ca O O O O O Po O Po Po Ca O", "tags": "11100011100110011011101000011110000000100010011110101111001111101011100022111121112122111221121122212221122111211111211112212211121212112211111211111111111111111111", "positions_angstrom": [[8.872, 0.441, 13.382], [7.862, 8.697, 10.028], [0.954, 6.797, 10.963], [5.177, 0.056, 6.764], [10.236, 8.836, 7.15], [8.065, 0.122, 8.463], [3.443, 7.042, 13.999], [4.856, 0.863, 10.596], [9.344, 10.364, 14.851], [1.141, 4.42, 7.543], [4.697, 5.555, 5.583], [2.597, 5.723, 13.481], [1.149, 2.32, 13.658], [2.021, 5.082, 5.178], [1.091, 3.98, 5.977], [1.616, 8.22, 10.968], [4.002, 10.34, 15.492], [6.965, 6.523, 6.726], [8.909, 9.74, 9.54], [4.909, 5.012, 9.408], [1.068, 6.143, 9.45], [5.476, 10.496, 8.327], [8.114, 3.166, 9.419], [4.266, 1.364, 6.364], [8.49, 2.088, 6.734], [3.159, 6.142, 5.709], [2.283, 10.496, 5.393], [4.826, 9.962, 9.752], [1.643, 5.924, 12.129], [9.309, 0.068, 10.835], [5.432, 6.431, 9.92], [9.384, 10.019, 6.354], [2.674, 8.983, 5.907], [4.204, 9.258, 6.484], [2.622, 1.268, 6.377], [8.585, 3.684, 6.39], [8.774, 4.814, 7.571], [2.877, 6.382, 7.296], [1.413, 1.525, 9.308], [6.706, 0.15, 6.157], [2.934, 7.616, 5.025], [1.292, 8.655, 6.738], [1.296, 0.235, 10.269], [8.154, 0.487, 6.885], [1.854, 2.555, 5.798], [7.814, 6.568, 9.1], [3.302, 4.906, 9.26], [5.592, 8.754, 10.527], [5.371, 3.796, 10.448], [9.471, 7.399, 6.957], [8.762, 1.096, 11.918], [7.084, 4.106, 5.799], [7.21, 6.948, 11.702], [1.549, 1.411, 14.931], [8.622, 5.958, 16.33], [2.828, 0.483, 14.551], [10.009, 3.853, 5.544], [5.543, 4.683, 7.947], [3.127, 10.056, 12.01], [9.881, 6.991, 11.244], [8.652, 6.226, 11.96], [7.229, 1.56, 11.564], [2.327, 9.615, 10.713], [2.164, 1.002, 7.937], [6.778, 7.458, 10.16], [2.068, 5.464, 8.359], [1.528, 5.152, 14.587], [5.227, 10.018, 14.499], [1.973, 2.697, 10.243], [8.352, 6.4, 7.589], [6.032, 5.204, 6.473], [10.206, 9.215, 8.73], [9.412, 3.665, 22.198], [1.906, 10.526, 21.579], [10.126, 2.136, 20.524], [0.276, 5.031, 17.938], [3.71, 4.647, 12.948], [6.386, 7.954, 16.158], [3.348, 8.926, 22.028], [8.973, 8.802, 15.04], [6.93, 6.242, 18.829], [0.794, 3.73, 19.69], [9.99, 9.009, 23.842], [6.446, 2.879, 19.042], [1.936, 1.931, 23.504], [3.117, 1.889, 21.841], [4.538, 7.075, 15.905], [4.554, 6.224, 20.52], [7.806, 7.092, 15.096], [4.166, 3.708, 21.994], [8.723, 1.746, 21.993], [0.639, 0.547, 19.669], [3.77, 8.977, 19.962], [6.847, 5.082, 22.738], [5.913, 10.712, 20.894], [8.463, 0.679, 15.923], [9.803, 7.359, 21.957], [7.249, 8.072, 23.769], [5.974, 6.946, 22.817], [9.829, 5.326, 20.208], [9.917, 10.501, 21.702], [1.541, 3.881, 21.704], [2.017, 8.977, 23.658], [7.066, 2.019, 20.752], [0.365, 0.307, 15.22], [0.663, 7.252, 23.418], [1.76, 7.141, 21.719], [2.25, 2.066, 19.978], [1.458, 4.306, 16.484], [2.465, 3.816, 18.184], [1.929, 5.356, 23.727], [3.362, 1.947, 18.142], [2.136, 5.405, 20.023], [5.972, 5.911, 14.661], [9.097, 1.998, 17.457], [1.065, 9.0, 19.545], [8.756, 5.569, 21.959], [3.429, 5.511, 16.51], [3.655, 5.511, 18.656], [4.892, 3.884, 18.397], [0.664, 7.042, 19.727], [3.06, 5.502, 22.018], [0.548, 3.714, 23.398], [9.485, 7.507, 18.696], [8.419, 8.869, 22.364], [9.932, 1.749, 23.686], [2.799, 8.859, 18.295], [7.778, 3.326, 14.159], [4.843, 1.43, 19.534], [7.416, 10.662, 22.362], [5.815, 7.643, 19.731], [9.953, 5.54, 23.739], [2.107, 2.373, 16.131], [5.433, 8.717, 21.58], [7.413, 7.268, 21.269], [4.549, 7.35, 18.019], [3.978, 7.092, 23.079], [4.344, 0.35, 22.266], [10.051, 3.344, 15.84], [9.448, 0.314, 18.513], [8.739, 5.67, 18.29], [4.432, 0.929, 16.622], [8.672, 4.678, 11.558], [0.724, 10.599, 23.292], [4.655, 8.724, 12.774], [5.095, 2.653, 13.885], [3.498, 8.935, 16.211], [6.392, 1.475, 15.341], [6.98, 1.751, 17.58], [10.404, 1.958, 8.862], [5.822, 4.34, 13.236], [0.411, 2.345, 18.2], [8.162, 9.209, 17.753], [9.755, 2.392, 11.806], [8.837, 6.161, 13.568], [8.32, 3.636, 18.544], [2.203, 10.792, 18.141], [6.675, 9.495, 19.447], [9.721, 3.822, 13.876], [3.349, 9.406, 9.444], [6.4, 2.126, 9.768], [9.931, 3.58, 10.081], [3.096, 1.985, 12.255], [2.004, 7.052, 18.206]]}, "run_times": ["melt and quench of 2 cells with the learned potential PET-MAD, 64 runs (164 atoms): 1,978 to 8,835 s each on 4 vCPUs (AMD EPYC, Intel Xeon).", "r²SCAN relaxation, 127 runs (164 atoms): 495 to 2,556 s each on 16 vCPUs (AMD EPYC, Intel Xeon).", "HSE06 single point, 4 runs (164 atoms): 1,406 to 2,789 s each on 16 vCPUs (Intel Xeon)."]}